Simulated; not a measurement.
{"material": "ScGa on AlGaAs₂(001)", "family": "metallic compounds on III–V and II–VI semiconductors", "design": {"semiconductor": "AlGaAs2", "face": "(001)", "contact": "ScGa"}, "name": "ScGa on AlGaAs₂(001)", "semiconductor": "AlGaAs2", "semiconductor_face": "(001)", "contact": "ScGa", "contact_structure": "relaxed from COD 2310243", "contact_space_group": "Cmcm", "spin": "none, so any magnetic order is left out", "terminating_element": null, "segregated_element": null, "method": "Periodic cells of alternating semiconductor and contact, each with two interfaces and its own orientation of the contact, which takes the strain. The learned potential PET-MAD chose each cell's endings and arrangement. Our DFT code then relaxed all but the semiconductor's middle in r²SCAN (PAW, 480 eV). A barrier joins r²SCAN's Fermi level to the bulk's HSE06 band edges through the electrostatic potential in that middle, with spin–orbit coupling in the valence edge. It and the interface energy are means of the cell's two interfaces. The interface energy is against the bulk semiconductor and the strained contact, whose strain energy is the learned potential's, at the chemical potentials given, which are in the middle of any range that is left free, and against the pure element for any added atoms. That with no reservoir has each cell at the potentials that favour it least, of those that the two crystals allow with the difference between the two mixed elements held as given. A relaxation has settled once its forces are under 0.12 eV/Å and the next step promises under 0.03 eV, or once they are under 0.35 eV/Å and two steps have gained under 0.03 eV.", "check_against_measurements": {"summary": "This method failed its comparison with measurements on such contacts. Against 47 published barriers of cleanly laid contacts on III–V crystals, nearly all pure metals and two on an antimony-covered face, it was 0.30 eV off (root mean square), and 0.19 eV too low on average. The difference between two contacts on one crystal was 0.22 eV off, which is worse than the 0.17 eV of predicting none, though the difference between two semiconductors under one metal did beat that. These compounds, the ordered alloys and interface energies are unchecked. So these values are this method's, and aren't known to be a real contact's.", "properties": {}}, "notes": ["arsenic's chemical potential is against its layers as r²SCAN relaxed them, which lie much further apart than in grey arsenic", "every interface is clean and at 0 K; the search lets the outer 3 to 4 Å of each crystal mix, which for a reactive metal can take up most or all of the contact, as that may be only 11 Å thick", "the search is short and can miss the lowest arrangement, and the barriers have no image lowering or band bending", "the k-mesh is shifted to leave out the zone's centre, so states at a band's very edge aren't sampled; a negative barrier means that the Fermi level lies in the band, and its size is rough", "VASP supplied the band edges' small steps from the k-mesh to the true extrema, and the spin–orbit shift", "the two mixed elements' chemical potentials differ as the energies of formation of AlAs and GaAs do, or as nearly as the contact allows", "AlGaAs₂ is an ordered crystal, which stands for the alloy with equal parts", "a parent compound's calculated gap is 0.2 to 0.4 eV too narrow, so this crystal's is probably narrower than the real alloy's"], "caution": "Some of these results are doubtful; see the notes after them.", "electron_barrier_eV": 0.78, "hole_barrier_eV": 0.96, "hse06_band_gap_eV": 1.74, "interface_energy_J_per_m2": -0.54, "interface_energy_with_no_reservoir_J_per_m2": 0.2, "values_are": "means over the cells", "cells_without_a_result": 0, "barrier_standard_error_eV": 0.18, "barrier_standard_error_is": "from the difference between a cell's two interfaces", "chemical_potentials_against_the_elements_eV": {"Al": -0.79, "Ga": -0.45, "As": -0.45, "Sc": -0.96}, "cells": [{"contact_face": "(010)", "contact_strains_percent": [3.8, -0.8], "area_angstrom2": 64.5, "formula": "Al15As36Ga33Sc25", "electron_barrier_eV": 0.87, "hole_barrier_eV": 0.87, "interface_energy_J_per_m2": -0.62, "rough_electron_barriers_at_the_semiconductors_upper_and_lower_faces_from_the_field_in_its_middle_eV": [1.15, 0.58], "k_mesh": [4, 4, 1], "largest_force_eV_per_angstrom": 0.104, "relaxation_settled": true, "thickest_mixed_layer_angstrom": 2.5, "contact_atoms": 41, "contact_atoms_over_3.6_angstrom_from_the_semiconductors": 24, "structure_from_the_learned_potential": {"lattice_angstrom": [[8.029, 0.0, 0.0], [0.0, 8.029, 0.0], [1.977, 3.999, 37.094]], "species": ["Ga", "Ga", "Ga", "Ga", "Sc", "Sc", "Sc", "Sc", "Sc", "Sc", "Sc", "Sc", "As", "As", "As", "As", "Al", "Al", "Al", "As", "As", "As", "As", "Ga", "Ga", "Ga", "Ga", "As", "As", "As", "As", "Al", "Al", "Al", "Al", "As", "As", "As", "As", "Ga", "Ga", "Ga", "Ga", "As", "As", "As", "As", "Al", "Al", "Al", "Al", "As", "As", "As", "As", "Ga", "Ga", "Ga", "Ga", "As", "As", "As", "As", "Al", "Al", "Al", "Al", "As", "As", "As", "As", "Ga", "Ga", "Sc", "Ga", "Ga", "Ga", "As", "As", "As", "As", "Sc", "Sc", "Sc", "Sc", "Sc", "Sc", "Sc", "Sc", "Ga", "Ga", "Ga", "Ga", "Ga", "Ga", "Ga", "Ga", "Sc", "Sc", "Sc", "Sc", "Sc", "Sc", "Sc", "Sc", "Ga", "Ga", "Ga", "Ga"], "cartesian_positions_angstrom": [[8.026, 6.02, -14.663], [4.04, 6.019, -14.662], [4.02, 2.007, -14.536], [0.015, 2.007, -14.536], [2.016, 4.029, -14.099], [2.016, 8.016, -14.098], [6.033, 4.018, -14.048], [6.032, -0.002, -14.049], [4.0, 6.025, -11.928], [0.029, 6.027, -11.928], [0.169, 2.012, -11.567], [3.858, 2.013, -11.57], [2.014, 4.112, -11.398], [2.013, 7.945, -11.398], [6.027, 3.996, -11.291], [6.025, 0.035, -11.291], [2.011, 6.03, -9.744], [6.025, 6.032, -9.733], [6.021, 2.019, -9.475], [3.765, 2.012, -8.664], [0.247, 2.01, -8.664], [4.014, 6.026, -8.394], [0.006, 6.026, -8.395], [8.041, 3.904, -7.098], [4.009, 3.904, -7.098], [4.008, 0.12, -7.098], [0.01, 0.119, -7.097], [6.024, 0.02, -5.691], [6.026, 3.995, -5.692], [2.01, 0.01, -5.672], [2.01, 4.005, -5.672], [6.022, 6.022, -4.256], [6.022, 2.007, -4.256], [2.007, 6.022, -4.256], [2.007, 2.007, -4.256], [0.0, 6.022, -2.844], [0.0, 2.007, -2.844], [4.015, 6.022, -2.844], [4.015, 2.007, -2.844], [0.0, 0.0, -1.422], [0.0, 4.015, -1.422], [4.015, 0.0, -1.422], [4.015, 4.015, -1.422], [6.022, 0.0, 0.0], [6.022, 4.015, 0.0], [2.007, 0.0, 0.0], [2.007, 4.015, 0.0], [6.022, 6.022, 1.411], [6.022, 2.007, 1.411], [2.007, 6.022, 1.411], [2.007, 2.007, 1.411], [0.0, 6.022, 2.822], [0.0, 2.007, 2.822], [4.015, 6.022, 2.822], [4.015, 2.007, 2.822], [0.0, 0.0, 4.245], [0.0, 4.015, 4.245], [4.015, 0.0, 4.245], [4.015, 4.015, 4.245], [6.023, -0.005, 5.712], [6.022, 4.009, 5.635], [2.007, -0.004, 5.668], [2.008, 4.011, 5.673], [2.008, 1.993, 7.076], [2.009, 6.028, 7.077], [6.02, 5.96, 7.088], [6.021, 2.056, 7.089], [0.011, 5.947, 8.534], [4.002, 5.953, 8.537], [4.001, 2.051, 8.535], [0.011, 2.055, 8.537], [7.621, 8.012, 9.866], [4.414, 8.017, 9.881], [1.988, 3.997, 10.056], [4.753, 3.998, 10.064], [7.254, 4.0, 10.063], [1.993, 8.018, 10.862], [1.99, 2.096, 12.429], [1.991, 5.905, 12.425], [6.004, 2.002, 12.603], [6.006, 5.995, 12.603], [7.864, 8.014, 12.774], [4.142, 8.013, 12.779], [4.089, 4.002, 12.817], [7.925, 4.001, 12.821], [1.994, 1.983, 15.153], [1.992, 6.011, 15.151], [6.008, 1.993, 15.253], [6.009, 6.001, 15.253], [3.987, 8.005, 15.745], [-0.003, 8.005, 15.745], [3.987, 3.999, 15.77], [-0.002, 3.999, 15.771], [1.991, 8.009, 17.376], [1.992, 4.002, 17.386], [6.007, 8.009, 17.384], [6.007, 4.001, 17.4], [8.021, 6.01, 18.001], [8.022, 1.99, 17.966], [3.99, 6.01, 17.994], [3.99, 1.99, 17.965], [1.982, 7.998, 20.254], [1.983, 4.013, 20.259], [6.008, 7.998, 20.259], [6.008, 4.013, 20.265], [8.01, 6.005, 20.903], [8.011, 1.99, 20.812], [3.994, 6.004, 20.877], [3.995, 1.989, 20.812]]}, "structure_relaxed_in_r2scan": {"lattice_angstrom": [[8.029, 0.0, 0.0], [0.0, 8.029, 0.0], [1.985, 3.995, 37.083]], "species": ["Ga", "Ga", "Ga", "Ga", "Sc", "Sc", "Sc", "Sc", "Sc", "Sc", "Sc", "Sc", "As", "As", "As", "As", "Al", "Al", "Al", "As", "As", "As", "As", "Ga", "Ga", "Ga", "Ga", "As", "As", "As", "As", "Al", "Al", "Al", "Al", "As", "As", "As", "As", "Ga", "Ga", "Ga", "Ga", "As", "As", "As", "As", "Al", "Al", "Al", "Al", "As", "As", "As", "As", "Ga", "Ga", "Ga", "Ga", "As", "As", "As", "As", "Al", "Al", "Al", "Al", "As", "As", "As", "As", "Ga", "Ga", "Sc", "Ga", "Ga", "Ga", "As", "As", "As", "As", "Sc", "Sc", "Sc", "Sc", "Sc", "Sc", "Sc", "Sc", "Ga", "Ga", "Ga", "Ga", "Ga", "Ga", "Ga", "Ga", "Sc", "Sc", "Sc", "Sc", "Sc", "Sc", "Sc", "Sc", "Ga", "Ga", "Ga", "Ga"], "cartesian_positions_angstrom": [[8.029, 6.025, -14.666], [4.028, 6.025, -14.665], [4.019, 2.012, -14.512], [0.008, 2.012, -14.512], [2.012, 4.032, -14.096], [2.013, 8.02, -14.095], [6.03, 4.029, -14.05], [6.03, -0.006, -14.047], [3.996, 6.025, -11.946], [0.027, 6.026, -11.949], [0.192, 2.012, -11.605], [3.831, 2.012, -11.603], [2.011, 4.109, -11.385], [2.011, 7.942, -11.385], [6.025, 4.013, -11.295], [6.025, 0.008, -11.294], [2.01, 6.026, -9.745], [6.025, 6.026, -9.718], [6.024, 2.012, -9.497], [3.768, 2.01, -8.657], [0.25, 2.01, -8.657], [4.01, 6.024, -8.398], [0.009, 6.024, -8.398], [8.037, 3.901, -7.109], [4.01, 3.901, -7.109], [4.01, 0.118, -7.109], [0.007, 0.118, -7.109], [6.023, 0.016, -5.687], [6.023, 4.0, -5.687], [2.009, 0.01, -5.674], [2.009, 4.006, -5.674], [6.022, 6.022, -4.256], [6.022, 2.007, -4.256], [2.007, 6.022, -4.256], [2.007, 2.007, -4.256], [0.0, 6.022, -2.844], [0.0, 2.007, -2.844], [4.015, 6.022, -2.844], [4.015, 2.007, -2.844], [0.0, 0.0, -1.422], [0.0, 4.015, -1.422], [4.015, 0.0, -1.422], [4.015, 4.015, -1.422], [6.022, 0.0, 0.0], [6.022, 4.015, 0.0], [2.007, 0.0, 0.0], [2.007, 4.015, 0.0], [6.022, 6.022, 1.411], [6.022, 2.007, 1.411], [2.007, 6.022, 1.411], [2.007, 2.007, 1.411], [0.0, 6.022, 2.822], [0.0, 2.007, 2.822], [4.015, 6.022, 2.822], [4.015, 2.007, 2.822], [0.0, 0.0, 4.245], [0.0, 4.015, 4.245], [4.015, 0.0, 4.245], [4.015, 4.015, 4.245], [6.022, -0.004, 5.693], [6.022, 4.01, 5.634], [2.006, -0.004, 5.663], [2.007, 4.011, 5.646], [2.005, 2.002, 7.071], [2.005, 6.018, 7.072], [6.022, 5.971, 7.089], [6.022, 2.048, 7.089], [0.011, 5.938, 8.527], [4.001, 5.941, 8.523], [4.001, 2.071, 8.522], [0.011, 2.076, 8.526], [7.744, 8.021, 9.842], [4.282, 8.021, 9.843], [1.99, 4.006, 10.166], [4.766, 4.004, 10.071], [7.246, 4.006, 10.077], [1.997, 8.018, 10.896], [1.994, 2.088, 12.462], [1.993, 5.917, 12.458], [6.008, 1.998, 12.625], [6.007, 6.006, 12.622], [7.835, 8.015, 12.848], [4.177, 8.016, 12.855], [4.1, 4.002, 12.852], [7.916, 4.003, 12.855], [1.992, 1.992, 15.193], [1.993, 6.007, 15.191], [6.009, 1.997, 15.297], [6.009, 6.002, 15.294], [3.986, 8.01, 15.749], [0.0, 8.01, 15.747], [3.986, 4.004, 15.768], [0.001, 4.004, 15.768], [1.991, 8.009, 17.378], [1.991, 4.003, 17.388], [6.01, 8.01, 17.406], [6.01, 4.003, 17.415], [8.026, 6.013, 18.006], [8.028, 1.986, 17.96], [3.988, 6.012, 17.998], [3.986, 1.987, 17.958], [1.987, 7.996, 20.262], [1.988, 4.016, 20.269], [6.011, 7.996, 20.274], [6.01, 4.016, 20.281], [8.015, 6.006, 20.903], [8.015, 1.992, 20.815], [3.997, 6.007, 20.876], [3.998, 1.991, 20.795]]}}, {"contact_face": "(010)", "contact_strains_percent": [3.8, -0.8], "area_angstrom2": 80.6, "formula": "Al20As45Ga40Sc32", "electron_barrier_eV": 0.7, "hole_barrier_eV": 1.04, "interface_energy_J_per_m2": -0.45, "rough_electron_barriers_at_the_semiconductors_upper_and_lower_faces_from_the_field_in_its_middle_eV": [0.47, 0.92], "k_mesh": [4, 4, 1], "largest_force_eV_per_angstrom": 0.036, "relaxation_settled": true, "thickest_mixed_layer_angstrom": 2.4, "contact_atoms": 52, "contact_atoms_over_3.6_angstrom_from_the_semiconductors": 30, "structure_from_the_learned_potential": {"lattice_angstrom": [[4.015, 8.029, 0.0], [-8.029, 4.015, 0.0], [-0.793, 1.546, 37.709]], "species": ["Ga", "Ga", "Ga", "Ga", "Ga", "Sc", "Sc", "Sc", "Sc", "Sc", "Sc", "Sc", "Sc", "Sc", "Sc", "As", "As", "As", "As", "As", "Al", "Al", "Al", "Al", "Al", "As", "As", "As", "As", "As", "Ga", "Ga", "Ga", "Ga", "Ga", "As", "As", "As", "As", "As", "Al", "Al", "Al", "Al", "Al", "As", "As", "As", "As", "As", "Ga", "Ga", "Ga", "Ga", "Ga", "As", "As", "As", "As", "As", "Al", "Al", "Al", "Al", "Al", "As", "As", "As", "As", "As", "Ga", "Ga", "Ga", "Ga", "Ga", "As", "As", "As", "As", "As", "Al", "Al", "Al", "Al", "Al", "As", "As", "As", "As", "As", "Ga", "Ga", "Ga", "Ga", "Ga", "Sc", "Sc", "As", "As", "As", "As", "As", "Sc", "Sc", "Sc", "Sc", "Sc", "Sc", "Sc", "Sc", "Sc", "Sc", "Ga", "Ga", "Ga", "Ga", "Ga", "Ga", "Ga", "Ga", "Ga", "Ga", "Sc", "Sc", "Sc", "Sc", "Sc", "Sc", "Sc", "Sc", "Sc", "Sc", "Ga", "Ga", "Ga", "Ga", "Ga"], "cartesian_positions_angstrom": [[-1.185, 3.624, -15.322], [-6.828, 4.426, -15.318], [-0.381, 9.228, -15.284], [-3.617, 6.851, -15.284], [2.015, 6.033, -15.286], [-4.005, 4.026, -14.813], [-3.179, 9.657, -14.751], [-0.82, 6.422, -14.75], [-1.594, 0.832, -14.709], [-6.42, 7.22, -14.707], [2.018, 6.033, -12.466], [-6.771, 4.373, -12.455], [-1.243, 3.671, -12.456], [-3.637, 6.801, -12.353], [-0.365, 9.278, -12.35], [-4.005, 4.024, -12.186], [-0.864, 6.448, -12.054], [-3.137, 9.632, -12.052], [-6.422, 7.172, -11.948], [-1.598, 0.877, -11.947], [-1.772, 5.264, -9.95], [-2.238, 10.81, -9.945], [-1.891, 2.452, -9.87], [-6.138, 5.59, -9.87], [2.009, 6.03, -9.755], [-0.074, 10.048, -8.763], [-3.938, 6.019, -8.763], [-0.001, 2.011, -8.375], [-0.008, 5.971, -8.391], [-4.003, 10.094, -8.392], [-4.012, 4.017, -7.23], [-0.053, 8.096, -7.162], [-3.96, 7.97, -7.16], [0.036, 4.005, -6.962], [-0.033, 0.018, -6.962], [-5.971, 4.022, -5.681], [2.088, 3.996, -5.658], [1.931, 8.048, -5.658], [-2.053, 4.008, -5.679], [-2.006, 8.03, -5.683], [-2.007, 10.037, -4.256], [-6.022, 6.022, -4.256], [2.007, 6.022, -4.256], [-2.007, 2.007, -4.256], [-2.007, 6.022, -4.256], [0.0, 10.037, -2.844], [-4.015, 6.022, -2.844], [-4.015, 10.037, -2.844], [0.0, 2.007, -2.844], [0.0, 6.022, -2.844], [-4.015, 4.015, -1.422], [-4.015, 8.029, -1.422], [0.0, 0.0, -1.422], [0.0, 4.015, -1.422], [0.0, 8.029, -1.422], [-6.022, 4.015, 0.0], [2.007, 4.015, 0.0], [2.007, 8.029, 0.0], [-2.007, 4.015, 0.0], [-2.007, 8.029, 0.0], [-2.007, 10.037, 1.411], [-6.022, 6.022, 1.411], [2.007, 6.022, 1.411], [-2.007, 2.007, 1.411], [-2.007, 6.022, 1.411], [0.0, 10.037, 2.822], [-4.015, 6.022, 2.822], [-4.015, 10.037, 2.822], [0.0, 2.007, 2.822], [0.0, 6.022, 2.822], [-4.015, 4.015, 4.245], [-4.015, 8.029, 4.245], [0.0, 0.0, 4.245], [0.0, 4.015, 4.245], [0.0, 8.029, 4.245], [-6.024, 4.001, 5.684], [1.994, 3.999, 5.667], [2.006, 8.118, 5.682], [-2.007, 3.992, 5.73], [-1.994, 7.984, 5.67], [1.996, 6.067, 6.951], [-1.916, 9.993, 7.034], [-1.933, 6.006, 7.109], [-6.024, 6.008, 7.092], [-2.027, 2.03, 7.216], [-4.02, 9.885, 8.316], [-3.959, 5.899, 8.53], [0.09, 6.07, 8.537], [0.022, 2.094, 8.602], [-0.05, 9.981, 8.702], [-4.928, 7.771, 9.654], [-4.917, 4.079, 9.778], [0.475, 4.017, 10.097], [-0.52, 7.868, 10.168], [-7.52, 4.404, 10.305], [2.224, 6.183, 10.287], [-2.41, 9.901, 10.376], [-4.268, 8.523, 12.186], [1.22, 7.577, 12.358], [0.493, 1.973, 12.468], [-2.044, 5.139, 12.464], [-5.143, 2.722, 12.562], [-4.747, 5.523, 12.778], [-2.353, 2.411, 12.824], [-1.561, 7.873, 12.811], [0.664, 4.729, 12.822], [-3.989, 11.31, 12.889], [-4.392, 8.39, 15.066], [1.218, 7.571, 15.123], [0.44, 1.961, 15.157], [-2.001, 5.171, 15.161], [-5.192, 2.762, 15.194], [-4.795, 5.587, 15.67], [-2.38, 2.348, 15.682], [0.837, 4.765, 15.676], [-1.591, 7.978, 15.685], [-3.999, 11.183, 15.701], [0.025, 9.174, 17.315], [-6.403, 4.376, 17.324], [-0.778, 3.56, 17.314], [-3.201, 6.788, 17.311], [2.432, 5.967, 17.311], [-3.59, 3.969, 17.908], [-5.995, 7.187, 17.911], [-0.379, 6.371, 17.906], [-2.794, 9.584, 17.918], [-1.189, 0.749, 17.912], [0.023, 9.172, 20.188], [-6.404, 4.363, 20.192], [-0.786, 3.56, 20.184], [-3.195, 6.777, 20.186], [2.424, 5.976, 20.191], [-3.587, 3.942, 20.776], [-6.01, 7.194, 20.779], [-0.376, 6.369, 20.775], [-2.789, 9.582, 20.791], [-1.191, 0.751, 20.778]]}, "structure_relaxed_in_r2scan": {"lattice_angstrom": [[4.015, 8.029, 0.0], [-8.029, 4.015, 0.0], [-0.811, 1.529, 37.63]], "species": ["Ga", "Ga", "Ga", "Ga", "Ga", "Sc", "Sc", "Sc", "Sc", "Sc", "Sc", "Sc", "Sc", "Sc", "Sc", "As", "As", "As", "As", "As", "Al", "Al", "Al", "Al", "Al", "As", "As", "As", "As", "As", "Ga", "Ga", "Ga", "Ga", "Ga", "As", "As", "As", "As", "As", "Al", "Al", "Al", "Al", "Al", "As", "As", "As", "As", "As", "Ga", "Ga", "Ga", "Ga", "Ga", "As", "As", "As", "As", "As", "Al", "Al", "Al", "Al", "Al", "As", "As", "As", "As", "As", "Ga", "Ga", "Ga", "Ga", "Ga", "As", "As", "As", "As", "As", "Al", "Al", "Al", "Al", "Al", "As", "As", "As", "As", "As", "Ga", "Ga", "Ga", "Ga", "Ga", "Sc", "Sc", "As", "As", "As", "As", "As", "Sc", "Sc", "Sc", "Sc", "Sc", "Sc", "Sc", "Sc", "Sc", "Sc", "Ga", "Ga", "Ga", "Ga", "Ga", "Ga", "Ga", "Ga", "Ga", "Ga", "Sc", "Sc", "Sc", "Sc", "Sc", "Sc", "Sc", "Sc", "Sc", "Sc", "Ga", "Ga", "Ga", "Ga", "Ga"], "cartesian_positions_angstrom": [[-1.185, 3.616, -15.282], [-6.834, 4.426, -15.283], [-0.388, 9.221, -15.231], [-3.618, 6.846, -15.232], [2.009, 6.026, -15.258], [-4.01, 4.021, -14.798], [-3.19, 9.665, -14.724], [-0.818, 6.401, -14.726], [-1.601, 0.823, -14.69], [-6.419, 7.22, -14.69], [2.011, 6.028, -12.472], [-6.786, 4.378, -12.459], [-1.236, 3.662, -12.457], [-3.645, 6.779, -12.336], [-0.364, 9.287, -12.332], [-4.011, 4.018, -12.152], [-0.882, 6.436, -12.02], [-3.126, 9.633, -12.021], [-6.412, 7.174, -11.938], [-1.61, 0.865, -11.94], [-1.771, 5.246, -9.938], [-2.242, 10.819, -9.938], [-1.913, 2.44, -9.878], [-6.113, 5.596, -9.878], [2.008, 6.024, -9.766], [-0.091, 10.044, -8.749], [-3.921, 6.017, -8.747], [0.001, 2.008, -8.385], [-0.004, 5.966, -8.384], [-4.008, 10.095, -8.384], [-4.014, 4.016, -7.214], [-0.059, 8.081, -7.159], [-3.954, 7.98, -7.158], [0.045, 3.996, -6.962], [-0.044, 0.02, -6.963], [-5.983, 4.022, -5.675], [2.091, 3.998, -5.653], [1.925, 8.047, -5.654], [-2.045, 4.007, -5.675], [-2.006, 8.03, -5.673], [-2.007, 10.037, -4.256], [-6.022, 6.022, -4.256], [2.007, 6.022, -4.256], [-2.007, 2.007, -4.256], [-2.007, 6.022, -4.256], [0.0, 10.037, -2.844], [-4.015, 6.022, -2.844], [-4.015, 10.037, -2.844], [0.0, 2.007, -2.844], [0.0, 6.022, -2.844], [-4.015, 4.015, -1.422], [-4.015, 8.029, -1.422], [0.0, 0.0, -1.422], [0.0, 4.015, -1.422], [0.0, 8.029, -1.422], [-6.022, 4.015, 0.0], [2.007, 4.015, 0.0], [2.007, 8.029, 0.0], [-2.007, 4.015, 0.0], [-2.007, 8.029, 0.0], [-2.007, 10.037, 1.411], [-6.022, 6.022, 1.411], [2.007, 6.022, 1.411], [-2.007, 2.007, 1.411], [-2.007, 6.022, 1.411], [0.0, 10.037, 2.822], [-4.015, 6.022, 2.822], [-4.015, 10.037, 2.822], [0.0, 2.007, 2.822], [0.0, 6.022, 2.822], [-4.015, 4.015, 4.245], [-4.015, 8.029, 4.245], [0.0, 0.0, 4.245], [0.0, 4.015, 4.245], [0.0, 8.029, 4.245], [-6.022, 4.013, 5.661], [1.992, 4.007, 5.66], [2.006, 8.13, 5.679], [-1.999, 3.996, 5.711], [-1.984, 8.026, 5.661], [1.981, 6.079, 6.961], [-1.899, 10.032, 7.056], [-1.933, 6.032, 7.071], [-6.05, 6.007, 7.091], [-2.033, 2.045, 7.242], [-4.004, 9.991, 8.301], [-3.966, 5.91, 8.416], [0.075, 6.083, 8.528], [0.023, 2.066, 8.619], [-0.053, 10.066, 8.737], [-4.804, 7.826, 9.553], [-4.641, 4.222, 10.077], [0.566, 4.007, 10.054], [-0.485, 7.855, 10.205], [-7.435, 4.403, 10.344], [2.23, 6.17, 10.289], [-2.338, 9.931, 10.353], [-4.306, 8.526, 12.137], [1.195, 7.552, 12.338], [0.432, 1.955, 12.466], [-2.072, 5.115, 12.412], [-5.232, 2.6, 12.663], [-4.811, 5.391, 12.688], [-2.396, 2.403, 12.829], [-1.633, 7.826, 12.792], [0.621, 4.726, 12.811], [-3.982, 11.269, 12.896], [-4.439, 8.369, 15.048], [1.181, 7.542, 15.101], [0.397, 1.938, 15.14], [-2.032, 5.128, 15.123], [-5.221, 2.733, 15.235], [-4.824, 5.561, 15.632], [-2.409, 2.321, 15.664], [0.806, 4.736, 15.648], [-1.633, 7.943, 15.668], [-4.042, 11.155, 15.687], [-0.003, 9.134, 17.303], [-6.43, 4.364, 17.312], [-0.805, 3.526, 17.295], [-3.228, 6.745, 17.279], [2.403, 5.939, 17.297], [-3.613, 3.937, 17.884], [-6.016, 7.164, 17.87], [-0.409, 6.331, 17.862], [-2.83, 9.554, 17.887], [-1.217, 0.716, 17.88], [0.004, 9.154, 20.158], [-6.426, 4.35, 20.162], [-0.81, 3.542, 20.151], [-3.223, 6.746, 20.149], [2.404, 5.959, 20.154], [-3.612, 3.915, 20.741], [-6.031, 7.186, 20.739], [-0.403, 6.346, 20.727], [-2.812, 9.562, 20.763], [-1.213, 0.735, 20.737]]}}], "notes_on_the_results": {"notes": ["in all of its cells the two crystals have mixed, so the interface isn't abrupt: the barrier there is that of the mixed layer found, and not of the contact's own crystal and face, and the interface energy includes the heat of that reaction, as far as this thin cell and short search let it go", "the search could add or remove atoms at the chemical potentials given, as if from a reservoir, and the interface energy includes what that gained; had the two crystals been their only source, with pure elements left over or the alloy's proportions shifted, the same cells would give 0.20 J/m², or less if those elements reacted in turn", "along (001) this ordered alloy is a stack of pure planes, and the search tried only three of each face's four endings, so which parent compound's layer meets the contact, and a surplus of up to a plane, may come from that limit or from only a slight preference"]}, "run_times": ["structure search with the learned potential PET-MAD, 5 runs (104 to 140 atoms): 375 to 624 s each on 16 vCPUs (AMD EPYC, Intel Xeon).", "r²SCAN relaxation in our DFT code, 2 runs (109 to 137 atoms): 64 to 516 s each on 16 vCPUs (AMD EPYC, Intel Xeon).", "r²SCAN single point in our DFT code (109 atoms): 420 s on 16 vCPUs (AMD EPYC).", "r²SCAN single point in our DFT code (137 atoms): 143 s on 60 vCPUs (Intel Xeon)."]}